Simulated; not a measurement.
{"formula": "KVO(PO4)", "space_group": "P2_12_12_1", "property": "band gap and magnetic moments under pressure", "method": {"name": "r²SCAN+U (U = 1 eV on V), from cells of slightly less and more volume with the shape and atoms relaxed, at 0 K", "program": "dft", "known_error": "In our tests of r²SCAN on nine mostly stiff crystals without moments, the gap's dE/d ln V was on average 1.0 eV from the measured one and its dE/dP 7 meV per GPa, though a soft crystal's error per GPa can be many times that, and those tests say nothing of a magnet's slopes."}, "notes": ["The remaining notes are on the crystal's structure and ground state.", "r²SCAN+U can choose the wrong magnetic order, or give one to a crystal that really has none.", "A U can give moments to a compound with one d electron that really has none, as it does the metal SrVO₃, and VO₂, whose ions really pair."], "caution": "Some of these results are doubtful; see the notes after them.", "structure": {"cell": {"a": 7.327, "b": 7.65, "c": 8.369}, "sites": [["K", "4a", 0.1163, 0.0366, 0.2399], ["V", "4a", 0.1165, 0.4452, 0.8842], ["P", "4a", 0.1226, 0.3122, 0.5956], ["O", "4a", 0.0305, 0.9119, 0.814], ["O", "4a", 0.0673, 0.1249, 0.5564], ["O", "4a", 0.0836, 0.3075, 0.0243], ["O", "4a", 0.1775, 0.402, 0.4388], ["O", "4a", 0.2233, 0.6773, 0.2226]], "relaxed_in": "r²SCAN+U (U = 1 eV on V)", "starting_structure": "a calculated one from the Materials Project"}, "values": {"gap_slope_with_pressure_meV_per_GPa": 9.7, "gap_slope_with_log_volume_eV": -0.38, "least_direct_gap_slope_with_log_volume_eV": -0.38, "log_moment_slope_with_log_volume": 0.07, "hydrostatic_bulk_modulus_GPa": 39.2}, "ground_state": {"method": "r²SCAN+U", "program": "dft", "energy_above_hull_meV_per_atom": 26, "band_gap_eV": 2.77, "magnetic_order": "ferromagnetic", "kind_of_order_is_decided_in_this_method": false}, "notes_on_the_results": {"notes": ["With 2% less and more volume (steps of 0.02 in ln V), and the shape and atoms relaxed, in the same magnetic order, the pressure changes by +0.83 and −0.74 GPa, which is a bulk modulus of 39.2 GPa. Each 1% of volume changes a by 0.38%, b by 0.46% and c by 0.16%.", "The r²SCAN+U gap changes by +8 meV when squeezed and by −7 meV when stretched, so dE/d ln V is −0.38 eV and dE/dP is 9.7 meV per GPa.", "The gap stays direct, so the least direct gap has nearly the same slope.", "The integral of the spin density's size, which is 0.17 μB per atom, changes by −0.15% when squeezed and by +0.14% when stretched, so d ln m/d ln V is 0.07. The net moment doesn't change.", "A slope of under 1 eV in the volume is within the method's error, so even its sign is unsure.", "The remaining notes are on the crystal's structure and ground state.", "The crystal lies 26 meV per atom above another structure of this formula, a measured one (COD 1001464) in space group Pna2_1.", "The magnetic order is undecided, since the lowest states are too close to rank with confidence.", "The gap depends on the order: in r²SCAN+U and on the same k-points, another state, with opposed spins and no net moment, has a gap that is 0.08 eV wider."]}, "run_times": {"this_property": ["r²SCAN+U relaxation in a fixed cell, 6 runs (32 atoms, 96 k-points, spin-polarised): from 59 s (2 steps) to 2.2 min (6 steps) on 16 vCPUs (AMD EPYC), summing to 10 min.", "r²SCAN+U single point with band energies, 3 runs (32 atoms, 96 k-points, bands at 30 k-points, spin-polarised): 50 to 54 s each on 16 vCPUs (AMD EPYC), summing to 2.6 min.", "Together these used 3.5 vCPU-hours."]}}